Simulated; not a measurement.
{"formula": "AgBiCr2O8", "space_group": "P-3m1", "property": "phonon spectrum", "method": {"name": "harmonic phonons by finite displacements in r²SCAN", "program": "Our DFT code for the forces and phonopy 4.13 for the interpolation, with our own scripts for the force constants and sums", "known_error": "In our tests of r²SCAN, 11 of 136 crystals with a measured structure had an imaginary mode, and in 7 crystals whose lowest mode was at 20i to 73i cm⁻¹, VASP's lay within 9 cm⁻¹ of it."}, "notes": ["The force constants are from frozen waves at 4 distinct wavevectors, on a superlattice that is at least 11 Å across.", "The LO–TO splitting is from Born charges and ε∞ found by perturbation theory in our DFT code with r²SCAN.", "The optical frequencies at Γ are without the shift of the longitudinal modes.", "The zone's boundary is listed only where a wave doubles the cell.", "The dispersion's lines are in the reciprocal axes of the conventional cell, and run from Γ up to the wave that doubles the primitive cell. A point with * is interpolated, which is least sure for the lowest branches, and can make a real mode imaginary. At ζ = 0 the longitudinal modes have their shift for that direction.", "A negative frequency is an imaginary one.", "The vibrations are calculated without spin–orbit coupling, which can shift them with such heavy atoms.", "The remaining notes are on the crystal's structure and ground state.", "The gap in r²SCAN is typically 20 to 30% too narrow, by our tests.", "With spin–orbit coupling a gap in r²SCAN is usually too narrow, so it needn't be nearer the real one than the gap without."], "caution": "Some of these results are doubtful; see the notes after them.", "values": {"has_imaginary_modes": true, "most_imaginary_frequency_cm-1": -56, "most_imaginary_at": "A", "highest_frequency_cm-1": 1049, "optical_frequencies_at_gamma_cm-1": [-50, -50, 45, 45, 70, 70, 70, 78, 116, 120, 120, 153, 153, 159, 175, 320, 320, 324, 324, 351, 351, 368, 373, 399, 399, 754, 754, 811, 811, 854, 897, 1026, 1034], "highest_longitudinal_frequency_at_gamma_cm-1": 1048, "frequencies_at_zone_boundary_cm-1": {"A": [-56, -56, 27, 27, 44, 44, 68, 68, 80, 90, 90, 108, 119, 119, 135, 135, 169, 213, 314, 314, 331, 331, 368, 368, 369, 377, 384, 384, 752, 752, 813, 813, 882, 899, 1035, 1049], "L": [-29, -16, 35, 40, 57, 71, 88, 90, 100, 104, 123, 127, 128, 138, 144, 157, 158, 170, 308, 309, 322, 324, 350, 354, 357, 366, 398, 406, 754, 800, 816, 856, 876, 927, 1028, 1032], "M": [-27, 16, 36, 43, 46, 68, 73, 90, 113, 116, 118, 122, 136, 137, 145, 157, 160, 164, 309, 309, 319, 324, 358, 359, 361, 369, 381, 408, 762, 781, 808, 867, 876, 954, 1025, 1028]}, "dispersion_cm-1": {"(ζ, 0, 0)": {"ζ = 0": [-50, -50, 0, 0, 0, 45, 47, 70, 70, 78, 80, 116, 120, 153, 153, 159, 175, 189, 320, 320, 324, 325, 351, 368, 368, 373, 399, 399, 754, 811, 811, 854, 897, 934, 1026, 1034], "ζ = 1/4*": [-41, 10, 34, 41, 46, 63, 66, 71, 93, 97, 102, 115, 126, 139, 146, 148, 165, 188, 312, 320, 320, 325, 359, 361, 365, 379, 391, 393, 759, 793, 809, 863, 883, 947, 1025, 1031], "ζ = 1/2": [-27, 16, 36, 43, 46, 68, 73, 90, 113, 116, 118, 122, 136, 137, 145, 157, 160, 164, 309, 309, 319, 324, 358, 359, 361, 369, 381, 408, 762, 781, 808, 867, 876, 954, 1025, 1028]}, "(ζ, ζ, 0)": {"ζ = 0": [-50, -50, 0, 0, 0, 45, 47, 70, 70, 78, 80, 116, 120, 153, 153, 159, 175, 189, 320, 320, 324, 325, 351, 368, 368, 373, 399, 399, 754, 811, 811, 854, 897, 934, 1026, 1034], "ζ = 1/3*": [38, 38, 38, 62, 62, 73, 84, 84, 108, 108, 121, 138, 138, 138, 149, 149, 150, 162, 312, 312, 317, 321, 353, 356, 356, 377, 377, 413, 779, 779, 780, 879, 879, 948, 1026, 1026], "ζ = 1/2": [-27, 16, 36, 43, 46, 68, 73, 90, 113, 116, 118, 122, 136, 137, 145, 157, 160, 164, 309, 309, 319, 324, 358, 359, 361, 369, 381, 408, 762, 781, 808, 867, 876, 954, 1025, 1028]}, "(0, 0, ζ)": {"ζ = 0": [-50, -50, 0, 0, 0, 45, 45, 70, 70, 70, 78, 120, 120, 127, 153, 153, 175, 210, 320, 320, 324, 324, 351, 351, 373, 376, 399, 399, 754, 754, 811, 811, 885, 897, 1034, 1048], "ζ = 1/4*": [-54, -54, 21, 21, 43, 45, 45, 69, 79, 80, 80, 118, 118, 120, 146, 146, 172, 212, 316, 316, 329, 329, 358, 358, 371, 376, 393, 393, 753, 753, 812, 812, 884, 898, 1034, 1048], "ζ = 1/2": [-56, -56, 27, 27, 44, 44, 68, 68, 80, 90, 90, 108, 119, 119, 135, 135, 169, 213, 314, 314, 331, 331, 368, 368, 369, 377, 384, 384, 752, 752, 813, 813, 882, 899, 1035, 1049]}}, "density_of_states": {"bin_width_cm-1": 100, "percent_of_modes": [22, 25, 0, 26, 2, 0, 0, 6, 8, 3, 6], "percent_imaginary": 3.0}, "mean_frequency_cm-1": null, "zero_point_energy_meV_per_atom": null, "vibrational_entropy_J_per_K_mol_atoms": null, "isochoric_heat_capacity_J_per_K_mol_atoms": null}, "structure": {"cell": {"a": 5.76, "c": 6.642}, "sites": [["Ag", "1a", 0, 0, 0], ["Bi", "1b", 0, 0, 0.5], ["Cr", "2d", "1/3", "2/3", 0.1905], ["O", "2d", "1/3", "2/3", 0.9528], ["O", "6i", 0.1745, 0.8255, 0.2702]], "relaxed_in": "r²SCAN", "starting_structure": "a calculated one from the Alexandria database"}, "ground_state": {"method": "r²SCAN", "program": "our DFT code", "energy_above_hull_meV_per_atom": 53, "magnetic_order": "none"}, "notes_on_the_results": {"notes": ["There are imaginary modes at 4 of the 4 wavevectors that were calculated. The lowest calculated mode is 56i cm⁻¹ at A. It has 95% of its kinetic energy on O. O moves furthest. So the crystal would distort at 0 K, unless zero-point motion prevents it. Heat can make such a structure stable, which harmonic phonons can't show.", "The sums over the modes don't count as values, since they need every mode to be real. With every imaginary mode, which is 3.0% of all, taken as a real one of the same size, the sums over the zone give a mean frequency of 343 cm⁻¹, a zero-point energy of 63.7 meV per atom, and at 298 K an entropy of 28.8 and a heat capacity of 19.2 J/(K·mol of atoms). The lowest gap in the spectrum runs from 213 to 308 cm⁻¹.", "The remaining notes are on the crystal's structure and ground state.", "The crystal lies 53 meV per atom above another structure of this formula, a measured one (COD 2105338) in space group I-4."]}, "run_times": {"this_property": ["Our DFT code, r²SCAN single point (12 atoms, 144 k-points): 17 s on 4 vCPUs (Intel Xeon).", "Our DFT code, r²SCAN single point, 41 runs: from 7 s (12 atoms, 144 k-points) to 33 s (24 atoms, 72 k-points) on 16 vCPUs, summing to 11 min.", "Our DFT code, r²SCAN DFPT permittivity and Born charges with their ground state (12 atoms, 100 k-points, further k-points of its own for the field's response): 11 s on 16 vCPUs (AMD EPYC).", "phonopy, phonon spectrum and thermal properties from given force constants (12 atoms): 3 s on 4 vCPUs (AMD EPYC).", "phonopy, phonon density of states from given force constants (12 atoms): 2 s on 4 vCPUs (AMD EPYC).", "phonopy, phonon dispersion from given force constants (12 atoms): 1 s on 4 vCPUs (AMD EPYC).", "Together these used 3.1 vCPU-hours."]}}